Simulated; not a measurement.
{"formula": "In4(P2S6)3", "space_group": "P2_1/c", "property": "Bader charges", "method": {"name": "r²SCAN+rVV10, with Bader's analysis of the density", "program": "our DFT code", "known_error": "In our tests on over 100 crystals, our DFT code's and VASP's mean charges of an element differed by 0.01 e in the median, and by about 0.3 e at most, in perchlorates, where our DFT code's match a calculation with all the electrons."}, "notes": ["A Bader charge is not an oxidation state: in a salt it's usually smaller, and in an alloy it also counts how the atoms share the space.", "Our own script averages the atoms' charges, and gives any maximum of the density on a bond between two like atoms of a non-metal or metalloid to those atoms.", "The remaining notes are on the crystal's structure and ground state.", "The gap in r²SCAN+rVV10 is typically 20 to 30% too narrow, by our tests."], "values": {"mean_charges_e": {"In": 1.41, "P": 1.33, "S": -0.76}, "mean_basin_volumes_Å3": {"In": 15.6, "P": 10.7, "S": 27.9}}, "structure": {"cell": {"a": 6.854, "b": 10.537, "c": 18.248, "beta": 107.34}, "sites": [["In", "4e", 0.0004, 0.1497, 0.3242], ["In", "4e", 0.002, 0.179, 0.0107], ["P", "4e", 0.1691, 0.0085, 0.8533], ["P", "4e", 0.1711, 0.5129, 0.6861], ["P", "4e", 0.1704, 0.0035, 0.516], ["S", "4e", 0.2463, 0.5057, 0.584], ["S", "4e", 0.2469, 0.5107, 0.9184], ["S", "4e", 0.2465, 0.1739, 0.9158], ["S", "4e", 0.2538, 0.0183, 0.7571], ["S", "4e", 0.2517, 0.6579, 0.0818], ["S", "4e", 0.2587, 0.6523, 0.4136], ["S", "4e", 0.2581, 0.6734, 0.7459], ["S", "4e", 0.2601, 0.1487, 0.2448], ["S", "4e", 0.2606, 0.1554, 0.5851]], "relaxed_in": "r²SCAN+rVV10", "starting_structure": "a measured one from the Crystallography Open Database"}, "ground_state": {"method": "r²SCAN+rVV10", "program": "our DFT code", "energy_above_hull_meV_per_atom": 0, "magnetic_order": "none"}, "run_times": {"this_property": ["Our DFT code, r²SCAN+rVV10 single point with Bader charges (56 atoms, 36 k-points): 53 s on 16 vCPUs (AMD EPYC)."]}}